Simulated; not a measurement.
{"formula": "Ba2Mn2P2N", "space_group": "C2/m", "property": "electric field gradients and quadrupole couplings", "method": {"name": "r²SCAN", "program": "dft", "known_error": "In our tests on 74 crystals, none a known magnet or with a U, 83 quadrupole couplings lay typically 10% from the measured ones, but small ones can be far off, and in four salts with nearly degenerate d orbitals Fe's Mössbauer splittings were mostly 1.6 to 3 times too large."}, "notes": ["The gradients are for atoms at rest. Vzz is the tensor's principal value of largest size. A coupling is the size of eQVzz/h, for the isotope's tabulated quadrupole moment Q (Stone, IAEA, INDC(NDS)-0833, 2021).", "The gradients are those of the magnetic state, whose order, uneven filling of the orbitals or slight distortion can give a site a gradient or an asymmetry that the structure's symmetry forbids. Where it makes a site's atoms differ, the largest is given. An NQR line leaves out the hyperfine field of that order, which would split it.", "The remaining notes are on the crystal's structure and ground state.", "r²SCAN can give a metal moments that are too large, or that the real one lacks, and can choose the wrong order."], "caution": "Some of these results are doubtful; see the notes after them.", "values": {"sites": {"Ba": {"Vzz_1e21_V_per_m2": 1.45, "asymmetry": 0.71, "isotope": "137Ba", "quadrupole_coupling_size_MHz": 8.29, "highest_NQR_line_MHz": 4.48}, "Mn": {"Vzz_1e21_V_per_m2": -5.62, "asymmetry": 0.49, "Vzz_axis": "towards a neighbouring N", "isotope": "55Mn", "quadrupole_coupling_size_MHz": 44.8, "highest_NQR_line_MHz": 12.9}, "P": {"Vzz_1e21_V_per_m2": -1.47, "asymmetry": 0.17}, "N": {"Vzz_1e21_V_per_m2": -0.96, "asymmetry": 0.45, "isotope": "14N", "quadrupole_coupling_size_MHz": 0.477, "highest_NQR_line_MHz": 0.411}}}, "structure": {"cell": {"a": 11.709, "b": 3.996, "c": 7.532, "beta": 122.07}, "sites": [["Ba", "4i", 0.4461, 0, 0.6933], ["Mn", "4i", 0.1809, 0, 0.0683], ["P", "4i", 0.1953, 0, 0.7544], ["N", "2a", 0, 0, 0]], "relaxed_in": "r²SCAN", "starting_structure": "a guess, made by putting other elements into a known structure and scaling its cell"}, "ground_state": {"method": "r²SCAN", "program": "dft", "energy_above_hull_meV_per_atom": 0, "magnetic_order": "antiferromagnetic"}, "notes_on_the_results": {"notes": ["By Löwdin's projections, Mn's d orbitals hold 5.53 electrons, and dxy + dx²−y² − (dxz + dyz)/2 − dz² is 0.00, with z along the axis of Vzz. These counts move charge from anions to cations, so they compare only between sites with like neighbours, and to about 0.03 electron. A positive imbalance makes Vzz more positive, but uneven p orbitals, which aren't counted, often outweigh it.", "At Ba, P and N, a coarser mesh of k-points may change the gradient by up to a quarter, or by 0.04 × 10²¹ V/m² where it is small."]}, "run_times": {"this_property": ["r²SCAN single point with electric field gradients, 2 runs (14 atoms, spin-polarised): 30 s (405 k-points) and 51 s (735 k-points) on 16 vCPUs (AMD EPYC).", "r²SCAN single point (14 atoms, 405 k-points, spin-polarised): 60 s on 16 vCPUs (Intel Xeon).", "Together these used 38 vCPU-minutes."]}}